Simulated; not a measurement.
{"formula": "ZnAl2Te4", "space_group": "I-4", "property": "shifts of the vibrations at Γ with pressure", "method": {"name": "harmonic modes at Γ, from force constants by displacements in r²SCAN+rVV10, in cells with 2% less and more volume, with the shape and atoms relaxed", "program": "The DFT code, with our own scripts for the modes and their slopes", "known_error": "In our tests on 14 insulators without moments, half of 62 measured slopes, all under 10 cm⁻¹ per GPa, were met within 0.4, and nine in ten within 1.1."}, "notes": ["A Grüneisen parameter is −d ln ν/d ln V, and a slope is that times the frequency over the bulk modulus, both at zero pressure and 0 K.", "In our tests, two codes' Grüneisen parameters differed by up to 0.15 for lines above 170 cm⁻¹, and mostly by up to 0.4 for those from 90 to 150, and none under 90 was compared. For a line near 90 cm⁻¹ that pressure softens fast, they were −5.9 and −4.4.", "Polar modes are taken at their transverse frequencies.", "The values leave out spin–orbit coupling.", "The remaining notes are on the crystal's structure and ground state.", "The gap in r²SCAN+rVV10 is typically 20 to 30% too narrow, by our tests.", "With spin–orbit coupling a gap in r²SCAN+rVV10 is usually too narrow, so it needn't be nearer the real one than the gap without."], "values": {"highest_mode_slope_cm-1_per_GPa": 7.7, "highest_mode_gruneisen_parameter": 0.88, "least_gruneisen_parameter_of_modes_from_50_cm-1": -0.1, "modes": [{"frequency_cm-1": 64, "symmetry": "E", "allowed_in": "Raman and infrared", "gruneisen_parameter": 0.1, "slope_cm-1_per_GPa": 0.2, "kinetic_energy_and_motion": "Te 78%, Zn 18%"}, {"frequency_cm-1": 81, "symmetry": "B", "allowed_in": "Raman and infrared", "gruneisen_parameter": 0.4, "slope_cm-1_per_GPa": 0.9, "kinetic_energy_and_motion": "Te 62%, Zn 29%"}, {"frequency_cm-1": 88, "symmetry": "E", "allowed_in": "Raman and infrared", "gruneisen_parameter": -0.1, "slope_cm-1_per_GPa": -0.2, "kinetic_energy_and_motion": "Te 83%"}, {"frequency_cm-1": 101, "symmetry": "B", "allowed_in": "Raman and infrared", "gruneisen_parameter": 0.3, "slope_cm-1_per_GPa": 0.9, "kinetic_energy_and_motion": "Te 92%"}, {"frequency_cm-1": 106, "symmetry": "A", "allowed_in": "Raman", "gruneisen_parameter": 1.4, "slope_cm-1_per_GPa": 4.1, "kinetic_energy_and_motion": "Te 100%"}, {"frequency_cm-1": 133, "symmetry": "A", "allowed_in": "Raman", "gruneisen_parameter": 1.0, "slope_cm-1_per_GPa": 3.5, "kinetic_energy_and_motion": "Te 100%"}, {"frequency_cm-1": 149, "symmetry": "A", "allowed_in": "Raman", "gruneisen_parameter": 0.8, "slope_cm-1_per_GPa": 3.1, "kinetic_energy_and_motion": "Te 100%"}, {"frequency_cm-1": 165, "symmetry": "E", "allowed_in": "Raman and infrared", "gruneisen_parameter": 1.5, "slope_cm-1_per_GPa": 6.5, "kinetic_energy_and_motion": "Zn 65%, Te 35%; stretches Zn–Te"}, {"frequency_cm-1": 181, "symmetry": "B", "allowed_in": "Raman and infrared", "gruneisen_parameter": 1.51, "slope_cm-1_per_GPa": 7.3, "kinetic_energy_and_motion": "Zn 58%, Te 42%; stretches Zn–Te"}, {"frequency_cm-1": 275, "symmetry": "B", "allowed_in": "Raman and infrared", "gruneisen_parameter": 0.64, "slope_cm-1_per_GPa": 4.7, "kinetic_energy_and_motion": "Al 84%, Te 16%; stretches Al–Te"}, {"frequency_cm-1": 292, "symmetry": "E", "allowed_in": "Raman and infrared", "gruneisen_parameter": 0.97, "slope_cm-1_per_GPa": 7.6, "kinetic_energy_and_motion": "Al 86%; stretches Al–Te"}, {"frequency_cm-1": 321, "symmetry": "E", "allowed_in": "Raman and infrared", "gruneisen_parameter": 0.76, "slope_cm-1_per_GPa": 6.5, "kinetic_energy_and_motion": "Al 90%; stretches Al–Te"}, {"frequency_cm-1": 330, "symmetry": "B", "allowed_in": "Raman and infrared", "gruneisen_parameter": 0.88, "slope_cm-1_per_GPa": 7.7, "kinetic_energy_and_motion": "Al 91%; stretches Al–Te"}], "bulk_modulus_GPa": 37, "percent_change_of_axes_for_1_percent_of_volume": {"a": 0.35, "c": 0.29}}, "structure": {"cell": {"a": 6, "c": 11.829}, "sites": [["Zn", "2a", 0, 0, 0], ["Al", "2b", 0, 0, 0.5], ["Al", "2c", 0, 0.5, 0.25], ["Te", "8g", 0.2349, 0.2617, 0.6328]], "relaxed_in": "r²SCAN+rVV10", "starting_structure": "a calculated one from the Materials Project"}, "ground_state": {"method": "r²SCAN+rVV10", "program": "dft", "energy_above_hull_meV_per_atom": 0, "magnetic_order": "none"}, "notes_on_the_results": {"notes": ["A separate calculation of its harmonic spectrum, by frozen waves, found no imaginary mode at its own wavevectors."]}, "run_times": {"this_property": ["r²SCAN+rVV10 relaxation in a fixed cell, 5 runs (7 atoms, 200 k-points): from 6 s (1 step) to 12 s (3 steps) on 16 vCPUs (AMD EPYC), summing to 47 s.", "r²SCAN+rVV10 finite-difference Γ-point phonons with their ground state, 3 runs (7 atoms, 75 k-points): 34 to 49 s each on 16 vCPUs (AMD EPYC), summing to 2.1 min.", "Together these used 46 vCPU-minutes."]}}